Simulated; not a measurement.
{"title": "A matched pair for the selective deposition of HfO₂: HfCl₄, with no inhibitor, on Cu(111) and on crystalline HfO₂", "precursor": "HfCl₄ [hafnium tetrachloride]", "series": ["Selective deposition: each precursor, with no inhibitor, on two surfaces. The first is bare Cu(111), and the second is hydroxylated monoclinic HfO₂(-111), with 2.3 terminal OH and 2.3 bridging OH per nm²", "Selective deposition: HfCl₄ [hafnium tetrachloride], with no inhibitor, on two surfaces. The first is bare Cu(111), and the second is each member in turn"], "method": "Plane-wave PAW DFT, on periodic slabs. Learned potentials quenched any glass and proposed the poses and paths, and r²SCAN+rVV10 refined the lowest, so it gives the structures, bond lengths and charges. The other functionals' energies are single points on those structures, with hybrids only where the slab has a gap. A lower pose or path may exist, and only a few sorts of first reaction were searched.", "known_errors": "Such calculations failed our test of whether they predict a measured selectivity. A kinetic rule, which we fixed beforehand, turned their energies into a call of growth on one surface, on the other, or with no selectivity. It was right for 22 of 50 published cases (44%), where always saying “no selectivity” is right for 25. Of the 25 selective cases it got 6 and had 3 backwards, and it called 9 of the other 25 selective. Where all the functionals agreed it was right for 19 of 38. On 24 further cases it got 11, as does that same guess. This tests the slabs, the energies and that rule together, and says nothing of any one energy's accuracy. The simpler comparisons of rates that are given here weren't tested themselves, and neither they nor the methods' agreement should be read as a forecast of whether or where a film grows. Each surface is one small, ideal patch, which is taken to stay as it is. A rate is that of the most reactive site that was found, however scarce, so a face with few such sites can seem as reactive as one with many. Steps, grain boundaries, dirt, later reactions, the precursor's decomposition in the gas and the growth of nuclei are left out, so a ratio of first steps' rates isn't a film's selectivity. This method's transition states missed our check against measurements: r²SCAN+rVV10 put 18 of 19, mostly of small molecules on silicon and metals, lower against the gas than experiments do, and was off by 0.38 eV on average (76% of their mean size, or 3.7 decades in a rate at 250 °C), and rev-vdW-DF2 by 0.30 eV (59%). A second check judged r²SCAN+rVV10's mean errors by pass marks that we fixed beforehand. Its measurements are mostly of small molecules, and its desorptions mostly of weakly bound ones, near 200 K. The 55 free-energy barriers to desorption from metals were 22% off, mostly too high, which passes, but is no better than guessing one value for all (rev-vdW-DF2 was 30% off, mostly too low, and misses). Without Au and Ag r²SCAN+rVV10's error is 32%, which would miss. The 31 on bare oxides and graphite were 18% off, which passes (rev-vdW-DF2 was 29% off, and misses). The 20 prefactors of desorption were 1.5 decades off, mostly too high, which only just passes, but is no better than guessing one value for all. The 16 free-energy barriers to a first reaction on metals were 26% off, mostly too low, which misses (rev-vdW-DF2 was 26% off, mostly too low, and misses). The 14 free-energy barriers to a layer's decomposition on metals were 51% off, mostly too high, which misses, and is no better than guessing one value for all (rev-vdW-DF2 was 50% off, and misses). The worst was four times too high, in a perfect layer that left its fragments no free site, and 3 more layers gave no value. The 10 chances that a precursor reacts at a collision were 4.2 decades off, too high in 8, which misses, and is no better than guessing one value for all (rev-vdW-DF2 was 4.0 decades off, too high in 8, and misses). About half of those references are our estimates from the dose that saturates a face, whereas the calculation is for its best site. The 12 chances that H₂ or CH₄ reacts at a collision with a metal were 1.6 decades off, too high in 12, which passes (rev-vdW-DF2 was 1.0 decades off, too high in 10, and passes). The 43 full layers' densities were 27% off, which misses. On metals the outcome was right for 42 of 43 molecules that react on heating, and 18 of 27 that leave whole, which misses. Another 5 of its slowest cases hadn't ended. No rate was checked for a precursor of Mo, Ru or Hf, on a native oxide, or for any precursor on a layer.", "definitions": "Energies are electronic ones, in eV, with no zero-point term. A binding energy, a top and a reaction energy count from the surface and the molecule apart, and are negative where they lie lower. A reaction's top is its highest saddle, or what stands in for one, and its products may lie higher still. Its barrier is that top above the whole molecule's bound state, as it's given. No barrier was searched between that state and the gas or a path's start, so the desorption barrier is taken as the binding's size. A reaction's values are those of the site where its path was followed, and its product may lie lower at another. A table of the fastest reaction's rates takes each method's own fastest at each temperature. A star marks what is bound to the surface, and ·H a molecule or ligand that has taken up a hydrogen.", "rates": {"about": "Rates are by transition-state theory, from each named method's energies on r²SCAN+rVV10's structures, with a value for each temperature. The spread is the range of the methods' logarithms. rev-vdW-DF2 and optB88-vdW are close kin, so their agreement shows little. Gases are ideal, with their translation, rigid rotation, symmetry number and spin. Calculated vibrations are r²SCAN+rVV10's harmonic ones, of the whole molecule and of the surface's light atoms that it engages. A small imaginary one counts as real, and any under 50 cm⁻¹ is raised to that. Estimated vibrations come from a rule of ours, which turns a gas's rigid motions into soft vibrations and is fitted to calculated ones, so their prefactors are only typical ones. On 919 calculated states, most of them outside that fit, it misses the free energy's thermal part by 12% on average (about 13-fold in a rate at 280 °C), and by far more with bulky ligands, so it's shifted to match a like calculated state where there is one. Every site is taken to cover 0.2 nm², to match the calculated one, to ignore its neighbours and to trap each molecule that strikes it while it's empty. Desorption follows from that by detailed balance. “At once” marks a constant over kT/h, about 10¹³ s⁻¹, where this theory fails and no spread is given. A reaction's rate is how fast an unreacted site is converted for good, if that were its only reaction. A product can fall back until its by-product leaves, or until a further step uses it up, which is assumed to take a second. Only the time that a site spends unreacted is counted, so a rate can exceed that step's. The rate includes the wait for a molecule, so it can't exceed the collisions, and methods that all reach that limit may still differ on the barrier. Tunnelling, other conformers and a weakly bound molecule's free gliding are left out, so the spread isn't the whole error. These are single steps on an ideal face, and not rates of growth.", "celsius": [150, 250, 350], "pressures_Pa": {"precursor": 10}}, "surfaces": {"Cu(111)": {"is": "bare Cu(111)", "work_function_eV": {"r²SCAN+rVV10": 4.93}}, "crystalline HfO₂": {"is": "hydroxylated monoclinic HfO₂(-111), with 2.3 terminal OH and 2.3 bridging OH per nm²", "note": "A terminal OH can lean over to bridge two Hf at almost no change of energy, so an adsorbate can move it. On the like face of ZrO₂ every OH is bridging.", "slab's_band_edges_from_the_vacuum_eV": {"r²SCAN+rVV10": {"highest_filled": -7.01, "lowest_empty": -2.15}, "HSE06-D3(BJ)": {"highest_filled": -7.74, "lowest_empty": -1.76}}}}, "precursor_on_the_clean_surfaces": {"Cu(111)": {"cell": "0.88 nm², 64 atoms before the gas, 4×4 k-points and 510 eV", "whole_molecule": {"held_by": "4 bonds between its Hf and the face's Cu and 3 bonds between its Cl and the face's Cu", "shortest_distances_Å": {"its Hf to the face's Cu": 2.51, "its Cl to the face's Cu": 2.43}, "its_most_stretched_bond": "Hf–Cl, by 8%", "bader_charge_of_the_bound_molecule_e": -0.3, "binding_energy_eV": {"r²SCAN+rVV10": -1.24, "rev-vdW-DF2": -0.72, "optB88-vdW": -0.78, "spread": "0.52 eV (42%)"}, "vibrations": "calculated", "desorption": {"log10_prefactor_per_second_at_250_C": 16.5, "log10_rate_constant_per_second": {"r²SCAN+rVV10": [3.0, 5.6, 7.4], "rev-vdW-DF2": [9.2, 10.6, 11.6], "optB88-vdW": [8.5, 10.1, 11.1], "spread": [6.2, 5.0, 4.2]}}}, "fastest_reaction_by_r²SCAN+rVV10_at_250_C": {"equation": "HfCl₄ → HfCl₃* + Cl*", "doubts": ["Some of these results are doubtful; see the notes after them."], "sort": "scission of its Hf–Cl bond", "lengths_at_its_top_Å": {"Hf–Cl, parting": 2.95}, "bader_charge_of_the_gas's_atoms_at_its_end_e": -0.21, "barrier_eV": {"r²SCAN+rVV10": 0.13, "rev-vdW-DF2": 0.08, "optB88-vdW": 0.08, "spread": "0.05 eV (38%)"}, "top_eV": {"r²SCAN+rVV10": -1.11, "rev-vdW-DF2": -0.64, "optB88-vdW": -0.7, "spread": "0.47 eV (42%)"}, "reaction_energy_eV": {"r²SCAN+rVV10": -1.19, "rev-vdW-DF2": -0.71, "optB88-vdW": -0.77, "spread": "0.48 eV (40%)"}, "vibrations": "calculated", "log10_prefactor_per_second_at_250_C": 12.8, "notes_on_the_results": {"doubts": ["By r²SCAN+rVV10 at 250 °C its product mostly falls back, so its rate rests on the assumed further step, and would be higher if that is quicker, as when its parts move apart on the metal or one of them desorbs."]}}, "log10_rate_of_the_fastest_reaction_per_site_per_second": {"r²SCAN+rVV10": [0.0, -1.4, -3.1], "rev-vdW-DF2": [-4.6, -6.1, -7.0], "optB88-vdW": [-3.9, -5.5, -6.5], "spread": [4.6, 4.7, 3.9]}}, "crystalline HfO₂": {"cell": "1.31 nm², 126 atoms before the gas, 1×1 k-points and 540 eV", "whole_molecule": {"held_by": "2 bonds between its Hf and the face's O, 2 bonds between its Cl and the face's Hf and 1 hydrogen bond between its Cl and the face's H", "shortest_distances_Å": {"its Hf to the face's O": 2.08, "its Cl to the face's Hf": 2.58, "its Cl to the face's H": 2.01}, "its_most_stretched_bond": "Hf–Cl, by 11%", "bader_charge_of_the_bound_molecule_e": -0.1, "binding_energy_eV": {"r²SCAN+rVV10": -3.03, "rev-vdW-DF2": -2.48, "optB88-vdW": -2.67, "HSE06-D3(BJ)": -3.24, "ωB97M-V": -3.2, "spread": "0.76 eV (25%)"}, "vibrations": "calculated", "desorption": {"log10_prefactor_per_second_at_250_C": 17.7, "log10_rate_constant_per_second": {"r²SCAN+rVV10": [-17.1, -10.5, -6.0], "rev-vdW-DF2": [-10.5, -5.1, -1.5], "optB88-vdW": [-12.8, -7.0, -3.0], "HSE06-D3(BJ)": [-19.6, -12.4, -7.6], "ωB97M-V": [-19.1, -12.0, -7.3], "spread": [9.1, 7.3, 6.1]}}}, "fastest_reaction_by_r²SCAN+rVV10_at_250_C": {"equation": "O–H* + HfCl₄ → O–HfCl₃* + HCl", "doubts": ["Some of these results are doubtful; see the notes after them."], "sort": "exchange of its Cl with the face's O–H", "lengths_at_its_top_Å": {"O–H, parting": 2.57, "H–Cl, forming": 1.3, "Hf–O, forming": 1.88}, "barrier_eV": {"r²SCAN+rVV10": 0.55, "rev-vdW-DF2": 0.52, "optB88-vdW": 0.5, "HSE06-D3(BJ)": 0.58, "ωB97M-V": 0.6, "spread": "0.10 eV (18%)"}, "top_eV": {"r²SCAN+rVV10": -2.48, "rev-vdW-DF2": -1.96, "optB88-vdW": -2.17, "HSE06-D3(BJ)": -2.66, "ωB97M-V": -2.6, "spread": "0.70 eV (28%)"}, "reaction_energy_with_the_by_product_in_the_gas_eV": {"r²SCAN+rVV10": -1.77, "rev-vdW-DF2": -1.37, "optB88-vdW": -1.5, "HSE06-D3(BJ)": -1.95, "ωB97M-V": -1.88, "spread": "0.58 eV (33%)"}, "desorption_barrier_of_the_by_product_eV": {"r²SCAN+rVV10": 0.72, "rev-vdW-DF2": 0.61, "optB88-vdW": 0.68, "HSE06-D3(BJ)": 0.72, "ωB97M-V": 0.7, "spread": "0.11 eV (15%)"}, "vibrations": "calculated and estimated", "log10_prefactor_per_second_at_250_C": 12.4, "notes_on_the_results": {"doubts": ["Its saddle is very loose, or another motion's."]}}, "log10_rate_of_the_fastest_reaction_per_site_per_second": {"r²SCAN+rVV10": [2.7, 4.1, 4.1], "rev-vdW-DF2": [4.0, 4.1, 4.1], "optB88-vdW": [3.6, 4.1, 4.1], "HSE06-D3(BJ)": [2.4, 4.1, 4.1], "ωB97M-V": [2.1, 4.0, 4.1], "spread": [1.9, 0.1, 0.0]}, "other_reactions": [{"equation": "HfCl₄ → HfCl₃* + Cl*", "r²SCAN+rVV10": {"top_eV": -2.69, "reaction_energy_eV": -2.97}, "notes_on_the_results": {"doubts": ["At 250 °C its product mostly falls back."]}}]}}, "comparison": {"about": "These are calculated steps on ideal slabs, and no forecast of whether or where a film grows, even where the methods agree. A rule that we built on such steps called 22 of 50 published cases of selective deposition rightly (44%), where always saying “no selectivity” gets 25. What follows comes from the same states as the rates above. The precursor's uptake is how often an empty site gains it for at least a second. Where the bound molecule stays that long, every collision is assumed to count, less any that a calculated saddle before that state turns back. Otherwise it's the collisions times the chance of its likeliest reaction that leaves its central atom there. It has a range where a product can fall back or carry that atom off, or where the whole molecule, if it ignored its neighbours, would fill most sites but leaves within a second, as the further step that uses that state up takes a second or no time. Where r²SCAN+rVV10 has a by-product leave within that second, its calculated exit is the further step, and gives no range.", "log10_of_the_precursor's_uptake_on_Cu(111)_over_that_on_crystalline HfO₂": {"r²SCAN+rVV10": ["-3.0 to 0.0", "-5.5 to 0.0", "-7.2 to 0.0"], "rev-vdW-DF2": ["-8.8 to 0.0", "-10.2 to 0.0", "-11.1 to -0.1"], "optB88-vdW": ["-8.1 to 0.0", "-9.6 to 0.0", "-10.6 to 0.0"], "spread": [5.8, 4.7, 3.9]}, "at_250_C": "By r²SCAN+rVV10, on Cu(111) the precursor is taken up by reacting (HfCl₄ → HfCl₃* + Cl*), at about 10^-1 s⁻¹, or at about 10^4 s⁻¹ if that product, which can fall back, is used up at once. On crystalline HfO₂ the precursor binds by 3.0 eV and stays, and is assumed to be taken up at every collision, which is an upper limit, as any barrier on its way in is left out. Its calculated uptake is left undecided between the two by all 3 methods."}, "run_times": {"about": "Measured hours of all the calculations that this pair draws on, most of which other records share. A card is a GPU.", "programs": ["dft", "dft", "PET-MAD-S 1.6.0", "simple-dftd3 1.7"], "r²SCAN+rVV10": {"core_hours": 150.05}, "rev-vdW-DF2": {"core_hours": 12.83}, "optB88-vdW": {"core_hours": 12.49}, "HSE06-D3(BJ)": {"core_hours": 42.77}, "ωB97M-V": {"core_hours": 164.49}, "searches, and other runs": {"core_hours": 65.47, "card_hours": 0.06}}}